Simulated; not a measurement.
{"formula": "Mg2VNi3Sb3", "space_group": "Cc", "property": "Mössbauer parameters", "of": {"nucleus": "121Sb"}, "method": {"name": "r²SCAN", "program": "dft", "known_error": "In our tests its isomer shifts missed 16 measured ones by 0.5 mm/s on average, and its quadrupole couplings missed 83 measured ones of various elements, three of them Sb's, by 10% in the median."}, "notes": ["The parameters are for atoms at rest. Velocities are for the γ ray of 37.13 keV. The coupling is eQVzz, for the ground level's tabulated quadrupole moment Q of −543 mb (Stone, IAEA, INDC(NDS)-0833, 2021). A site's number counts its element's sites in the structure's order.", "The isomer shift is against InSb, from the density at the nucleus by a straight line that is fitted to the measured shifts of 16 sites. In our tests that line put InSb itself at +0.47 mm/s, and not at zero. How well it ranks similar crystals hasn't been tested.", "Spin–orbit coupling is left out, which can move the gradients at and beside Sb. In our tests it moved some heavy elements' by next to nothing, and Bi's in Bi₂Se₃ by over half."], "caution": "The crystal's structure or ground state is in some doubt; see the notes after the results.", "structure": {"cell": {"a": 7.28, "b": 12.596, "c": 7.276, "beta": 109.42}, "sites": [["Mg", "4a", 0, 0.0834, 0], ["Mg", "4a", 0.0065, 0.2497, 0.5001], ["V", "4a", 0.0076, 0.4165, 0.0053], ["Ni", "4a", 0.3564, 0.4161, 0.1193], ["Ni", "4a", 0.3884, 0.2377, 0.6196], ["Ni", "4a", 0.3913, 0.0743, 0.1388], ["Sb", "4a", 0.2506, 0.0823, 0.7566], ["Sb", "4a", 0.2551, 0.4137, 0.7485], ["Sb", "4a", 0.2571, 0.2462, 0.2502]], "relaxed_in": "r²SCAN", "starting_structure": "a calculated one from the Open Quantum Materials Database"}, "values": {"sites": {"Sb1": {"isomer_shift_mm_per_s": 2.3, "quadrupole_coupling_mm_per_s": -1.17, "Vzz_1e21_V_per_m2": 2.67, "asymmetry": 0.62, "Vzz_axis": "at 70° to its shortest bond (to Ni)"}, "Sb2": {"isomer_shift_mm_per_s": 2.4, "quadrupole_coupling_mm_per_s": 1.0, "Vzz_1e21_V_per_m2": -2.28, "asymmetry": 0.47, "Vzz_axis": "at 75° to its shortest bond (to Ni)"}, "Sb3": {"isomer_shift_mm_per_s": 2.43, "quadrupole_coupling_mm_per_s": -1.45, "Vzz_1e21_V_per_m2": 3.3, "asymmetry": 0.42, "Vzz_axis": "at 64° to its shortest bond (to Ni)"}}, "mean_isomer_shift_mm_per_s": 2.38}, "ground_state": {"method": "r²SCAN", "program": "dft", "energy_above_hull_meV_per_atom": 0, "magnetic_order": "none"}, "notes_on_the_results": {"notes": ["By Löwdin's projections, Sb1's valence shell holds 1.68 s and 4.16 p electrons, of which the p orbital along the axis of Vzz holds 1.39 electrons, and the two across it 1.39 each on average; Sb2's valence shell holds 1.67 s and 4.17 p electrons, of which the p orbital along the axis of Vzz holds 1.39 electrons, and the two across it 1.39 each on average; Sb3's valence shell holds 1.67 s and 4.15 p electrons, of which the p orbital along the axis of Vzz holds 1.38 electrons, and the two across it 1.38 each on average. These counts move charge from anions to cations, so they compare only between sites with like neighbours, and to about 0.03 electron. In our tests an imbalance of under 0.2 electron followed the gradient poorly. In a few test crystals an s electron was worth about −19 mm/s of shift, and a p electron +1.", "The remaining notes are on the crystal's structure and ground state.", "Without spin–orbit coupling, a narrow gap in r²SCAN of a compound of Sb, Te, Hg or Tl can be too wide as well as too narrow."]}, "run_times": {"this_property": ["r²SCAN single point with electric field gradients (18 atoms, 5×5×5 k-mesh): 28 s on 16 vCPUs (AMD EPYC).", "r²SCAN single point (18 atoms, 5×5×5 k-mesh): 41 s on 16 vCPUs (AMD EPYC).", "Together these used 18 vCPU-minutes."]}}